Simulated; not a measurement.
{"formula": "NiC6N2H4Br2", "space_group": "Pmc2_1", "property": "one free layer's structure and bands, and the energy to peel it off the crystal", "method": {"name": "r²SCAN+rVV10, with HSE06 for the gap that is marked so", "program": "dft", "known_error": "Layers with moments or a Hubbard U are all but untested against measurement, and in our tests of r²SCAN+rVV10 on others its exfoliation energies lay within the wide scatter of measurements for three crystals and 35% under the one measurement for a fourth, the gaps of 11 monolayers were on average a fifth narrower than tunnelling spectra give on a substrate (which itself narrows them), and the ionisation energies of three dichalcogenides were within 0.15 eV of the usual values on a substrate, so that with the narrow gaps their affinities came out 0.4 to 0.6 eV too large, while wide-gap BN's ionisation energy was 1.5 eV too small. Those tests were all without HSE06."}, "notes": ["X lies along the layer's a, and Y along its b.", "The layer's values leave out spin–orbit coupling.", "The free layer keeps the order of spins that it has within the crystal, and no other was tried.", "The shortest contact between the crystal's layers is H–H.", "The layer was relaxed with about 14 Å of vacuum between its images, keeping its symmetry, and wasn't tested for distortions or unstable vibrations. Its cell is converged to about 0.3% by its stress, with any steps made between relaxations in fixed cells.", "The space group and the ground state are the bulk crystal's, as are the sizes of the errors in the later notes, though their warnings about the method hold for the layer too.", "The remaining notes are on the crystal's structure and ground state.", "Without a U, the gap in r²SCAN+rVV10 of a compound with moments on an open d shell can be several times too narrow.", "r²SCAN+rVV10 can choose the wrong magnetic order, or give one to a crystal that really has none."], "caution": "Some of these results are doubtful; see the notes after them.", "values": {"exfoliation_energy_meV_per_Å2": 20.2, "exfoliation_energy_meV_per_atom": 39, "layer_band_gap_eV": 1.3, "layer_gap_is_direct": false, "layer_least_direct_gap_within_one_spin_eV": 1.61, "layer_valence_top_at": "Γ", "layer_conduction_bottom_at": "X", "layer_band_gap_hse06_eV": 2.14, "layer_ionisation_energy_eV": 4.83, "layer_electron_affinity_eV": 3.53, "layer_magnetic_order": "ferromagnetic", "layer_net_moment_μB_per_formula_unit": 2.0, "layer_thickness_between_outermost_nuclei_Å": 9.34, "layer_strain_when_freed_percent": {"least": 0.1, "greatest": 2.7}, "layer_spacing_in_the_crystal_Å": 7.13, "shortest_contact_between_layers_Å": 2.25}, "structure": {"free_layer": {"layer_group_in_its_standard_setting": "pm2_1b", "cell": {"a": 3.686, "b": 16.253, "gamma": 90.0}, "columns": ["element", "x", "y", "height_Å", "moment_within_its_sphere_μB"], "atoms": [["Ni", 0.0, 0.0236, -0.947, 1.52], ["Ni", 0.0, 0.5236, 0.947, 1.52], ["C", 0.0, 0.2319, -3.595, 0.0], ["C", 0.0, 0.1537, -3.033, 0.0], ["C", 0.0, 0.2999, -2.766, 0.0], ["C", 0.0, 0.2865, -1.383, 0.01], ["C", 0.0, 0.206, -0.892, 0.0], ["C", 0.0, 0.3546, -0.5, 0.0], ["C", 0.0, 0.8546, 0.5, 0.0], ["C", 0.0, 0.706, 0.892, 0.0], ["C", 0.0, 0.7865, 1.383, 0.01], ["C", 0.0, 0.7999, 2.766, 0.0], ["C", 0.0, 0.6537, 3.033, 0.0], ["C", 0.0, 0.7319, 3.595, 0.0], ["N", 0.0, 0.1412, -1.708, 0.04], ["N", 0.0, 0.9131, -0.149, 0.03], ["N", 0.0, 0.4131, 0.149, 0.03], ["N", 0.0, 0.6412, 1.708, 0.04], ["H", 0.0, 0.2386, -4.671, 0.0], ["H", 0.0, 0.0986, -3.64, 0.0], ["H", 0.0, 0.3621, -3.154, 0.0], ["H", 0.0, 0.6933, -0.17, 0.0], ["H", 0.0, 0.1933, 0.17, 0.0], ["H", 0.0, 0.8621, 3.154, 0.0], ["H", 0.0, 0.5986, 3.64, 0.0], ["H", 0.0, 0.7386, 4.671, 0.0], ["Br", 0.5, 0.9811, -2.571, 0.14], ["Br", 0.5, 0.5633, -0.732, 0.13], ["Br", 0.5, 0.0633, 0.732, 0.13], ["Br", 0.5, 0.4811, 2.571, 0.14]], "relaxed_in": "r²SCAN+rVV10"}, "bulk_crystal": {"cell": {"a": 3.682, "b": 7.131, "c": 15.83}, "sites": [["Ni", "2a", 0, 0.101, 0], ["C", "2a", 0, 0.1426, 0.3364], ["C", "2a", 0, 0.1591, 0.1841], ["C", "2a", 0, 0.2517, 0.2617], ["C", "2a", 0, 0.4394, 0.1123], ["C", "2a", 0, 0.448, 0.2637], ["C", "2a", 0, 0.459, 0.6872], ["N", "2a", 0, 0.0492, 0.3958], ["N", "2a", 0, 0.2512, 0.1108], ["H", "2a", 0, 0.0078, 0.1807], ["H", "2a", 0, 0.3077, 0.684], ["H", "2a", 0, 0.4772, 0.8233], ["H", "2a", 0, 0.4906, 0.5517], ["Br", "2b", 0.5, 0.1172, 0.5569], ["Br", "2b", 0.5, 0.311, 0.9386]], "relaxed_in": "r²SCAN+rVV10", "starting_structure": "a measured one from the Crystallography Open Database"}}, "ground_state": {"method": "r²SCAN+rVV10", "program": "dft", "energy_above_hull_meV_per_atom": 246, "magnetic_order": "ferromagnetic", "kind_of_order_is_decided_in_this_method": false}, "notes_on_the_results": {"notes": ["The layer changes its shape when it's freed, with atoms moving by up to 0.6 Å.", "Where the edges lie is less sure than the gap, since other valleys may come close.", "In HSE06, by the DFT code, at the same positions and without spin–orbit coupling, the layer's gap is 2.14 eV. The crystal's gap in HSE06 is 2.77 eV.", "The remaining notes are on the crystal's structure and ground state.", "The magnetic order is undecided, since the lowest states are too close to rank with confidence."]}, "run_times": {"this_property": ["r²SCAN+rVV10 single point, 12 runs (30 atoms, spin-polarised): from 20 s to 45 s (both of those: 48 k-points) on 16 vCPUs (AMD EPYC), summing to 5.5 min.", "r²SCAN+rVV10 relaxation in a fixed cell, 7 runs (30 atoms, spin-polarised): from 39 s (12 k-points, cell with vacuum, 4 steps) to 2.5 min (12 k-points, cell with vacuum, 10 steps) on 16 vCPUs (AMD EPYC), summing to 9.7 min.", "r²SCAN+rVV10 single point with band energies, 2 runs (30 atoms, 12 k-points, spin-polarised, cell with vacuum): 65 s (bands at 23 k-points) and 73 s (bands at 30 k-points) on 16 vCPUs (AMD EPYC).", "HSE06 single point with band energies (30 atoms, 5 k-points, bands at 3 k-points, spin-polarised, cell with vacuum): 1.7 min on 32 vCPUs (AMD EPYC).", "HSE06 single point with band energies (30 atoms, 24 k-points, bands at 4 k-points, spin-polarised): 2.1 min on 16 vCPUs (AMD EPYC).", "Together these used 6.2 vCPU-hours."]}}